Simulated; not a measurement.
{"film": "amorphous Ga₂O₃", "defect": "one added H", "series": "Added H atoms in amorphous Ga₂O₃, from site to site", "method": "Plane-wave PAW DFT in our DFT code, at the one k-point (¼, ¼, ¼) and at the film's own fixed lattice. r²SCAN found the structures, with the middle of a smooth cutoff at 330 eV in the searches and then at 540 eV. HSE06, DD-PBE0 and HISS are single points at those structures, at 510 eV. DD-PBE0 has 1/ε∞ = 0.307 of exact exchange, by the film's calculated ε∞, and HISS is a double range-separated hybrid. An even number of electrons was relaxed without spin, and then tested for a lower magnetic state in r²SCAN, but in the hybrids only at saddles with a narrow gap. \"HSE06, relaxed\" is no single point, but has each structure converged again in HSE06. At each charge DFT relaxed starting structures about the site, and for a full shell that stayed there a learned potential proposed more. The lowest form at the site was taken, which needn't be the lowest in the cell. Where hops were searched, it then settled, step by step, into any lower minimum that it reaches with its electrons kept, either over less than 0.2 eV or, if that minimum is no hop away, by a way no higher than its lowest hop. Values are for the settled form unless they say otherwise. H was searched throughout one sphere, of radius 3.5 Å about an O, so its forms lie at different places. At +1 it's a hydroxyl. At −1 it was searched as H⁻ on metal, and separately as a hydroxyl beside two electrons that metals trap within 4.2 Å of the H, and a level takes the lower of those in each method unless it says otherwise. That second search mostly began by drawing two metals together as the O between them made way. It had no learned potential, hops or settling, so how fast its form arises is unknown, and charge 0 wasn't started from it. A formation energy has the Fermi level at the conduction edge, counts O from ½O₂ and H from ½H₂ at rest, and has Kumagai and Oba's correction for a charge's images. A level (q/q′) is the Fermi level at which those charges tie. Levels are counted from the same method's conduction edge in the perfect cell, with its atoms at rest, so a negative one is in the gap and a positive one in the band. That edge is at Γ, from a 2×2×2 mesh. Electrons that spread over more than a quarter of the atoms are the band's, and give no value. Atoms' shares and charges, lengths and harmonic wavenumbers are r²SCAN's. A free energy adds the ideal gas and three modes for each atom that comes or goes, and no other change in the film's vibrations or edges. To see whether the glass itself had relaxed, each full shell's form was undone, with any missing O put back in the best of up to 25 holes. A form one hop away wasn't, and may include such a gain. It's the end of one of the lowest few hops, and others may end lower. In, Ga and Zn count as bonded to O within 2.65, 2.35 and 2.5 Å, and to H within 2.45, 2.2 and 2.25. A bond to O is broken or made if it passes that by 0.15 Å on both sides. Coordinates are in Å from the O, the vacant site, the H or the middle of two H.", "film's_making": "The film is modelled by 8 cubic, periodic and stoichiometric cells of 180 atoms, with no surface and no hydrogen of their own. A learned potential cooled each from a melt, at 10 K/ps from 1,900 to 700 K, at no pressure. r²SCAN relaxed the cells to zero pressure, though a cube keeps a shear stress of about 1 GPa, and aged them: it put a vacancy (neutral, and +2) or a proton at each O, or a hydride beside each metal atom, relaxed, undid that and relaxed again, and kept any form that was over 0.04 eV lower with no O–O or metal–metal bond. A wider search can still find lower ones. A sputtered or ALD film isn't made so, and its structure may differ.", "known_errors": "At 34 sites r²SCAN's search was repeated with twice the effort and another seed. Of their 60 forms, 49 kept their energy within 0.05 eV. Seven came out lower, by up to 0.4 eV (about 30% of r²SCAN's gap), and four higher, by up to 0.75. Forms in five compositions were relaxed again in cells eight times as large, in r²SCAN at the lower cutoff and with no new search. Some bare vacancies then gave their electrons to the band, and fell by 0.4 to 1.5 eV (30% of r²SCAN's gap or more), so the small cell can hold forms that a film wouldn't. They were all three neutral ones whose filled level lay within 0.3 eV of the conduction edge, three of 13 from there to 0.7, and seven of nine at +1 within 0.6, but none of 13 deeper forms. With electrons kept at the defect, 39 levels moved by 0.05 eV (root mean square; 4% of that gap), and 81 formation energies by 0.06, but 20 others, in which more than five atoms move over 0.5 Å, by 0.18 (15%). At the same structures, 16 r²SCAN levels differed in VASP by 0.04 eV, and 40 formation energies by 0.07 (root mean squares; 3 and 5% of the gap). From each method's conduction edge, 29 levels lay on average 0.57 eV higher in r²SCAN than in the RPA with G₀W₀'s edge, and 0.40 higher in HSE06 (19 and 14% of G₀W₀'s gap). DD-PBE0's and HISS's differed from the RPA's by 2 and 5% of it (root mean squares), though their gaps are 17% wider. Those tests were made before the hydroxyl was searched at −1. With about twice the starts its energy stayed within 0.05 eV at 17 of 24 sites, fell at six, by up to 0.3 eV (about 25% of r²SCAN's gap), and rose at one, by 0.4. A site then also starts from the whole cell's other minima, which lowered about one in eight, by a median of 0.3 eV and up to 1.2. Others may be missed by as much. In cells eight times as large, 20 forms with two electrons trapped beside one H were relaxed again too. Five of the nine whose filled level lay over r²SCAN's conduction edge or within 0.3 eV of it gave them to the band, but none of 11 deeper ones. With their electrons kept, their levels moved by 0.05 eV (root mean square; 3% of r²SCAN's gap). With the hydroxyl, 13 r²SCAN levels differed in VASP by 0.02 eV (2% of the gap), and 11 lay on average 0.57 eV over the RPA's, HSE06's 0.36 over, DD-PBE0's 0.04 under and HISS's 0.06 over (19, 12, 1 and 2% of G₀W₀'s gap). The correction for images puts its whole charge at the H, which by a model of two point charges lowers its level by about 0.02 eV.", "lab_check": "We found no measured thermodynamic level or formation energy of this defect in an amorphous film, so those and their trends with composition are unchecked. r²SCAN and HSE06 make H a shallow donor in crystalline ZnO, In₂O₃ and β-Ga₂O₃, as H or muonium is observed to be, while DD-PBE0 and HISS put its (+1/−1) level 0.3 eV under β-Ga₂O₃'s conduction edge. In dense amorphous InGaZnO₄ each method makes the lowest H⁺ stabler than the lowest H⁻ up to the conduction edge, in all eight cells, and in HSE06 no neutral atom was stable at any of 58 sites, as measured carriers and muons imply. A hydroxyl beside two trapped electrons, which was searched after that check, is stabler than the cell's lowest H⁺ at the edge in one of them in DD-PBE0 and HISS, and in none in r²SCAN or HSE06. With no bar set, H⁻'s filled level there (at the 50 or so sites where it stood out from the valence band) was on average 27% shallower in HSE06 than a measured state that grows with H but may be OH's, and 3 to 6% deeper in HISS and DD-PBE0. Five of hydrogen's harmonic wavenumbers in crystalline ZnO and In₂O₃ were 5.3% from measured ones in r²SCAN (root mean square, with the stretches' anharmonicity taken out), which just misses our bar of 5%. HSE06's gap of amorphous InGaZnO₄ is 21% under measured ones, and DD-PBE0's and HISS's are 8 to 9% over.", "cell": {"atoms": "Ga72 O108", "side_Å": 12.74, "film's_density_g/cm³": 5.26}, "site": "cell 3, site 104, an O that was chosen at random, apart from its cell's others", "cell's_gap_eV": {"r²SCAN": 2.41, "HSE06": 3.58, "DD-PBE0": 4.88, "HISS": 4.64, "HSE06, relaxed": 3.61}, "calculated_static_permittivity_in_the_correction": 11.1, "charges": [{"charge": "+1", "starting_structures": "61, of which 15 went to another place or bonding", "hydrogen_is": "a hydroxyl", "hydrogen": [{"nearest_O_Å": 0.975, "next_O_Å": 1.89, "between_those_O_Å": 2.85, "nearest_O's_metals": "Ga at 1.95 Å (5 O), Ga at 1.96 Å (5 O)", "Bader_charge_e": 0.6}], "from_the_chosen_site_Å": 3.1, "film's_change": {"furthest_move": "Ga by 0.62 Å", "move_over_0.5_Å": "1 Ga and 1 O", "bonds_broken": "1 Ga–O", "bonds_made": "1 Ga–O"}, "atoms_within_3.5_Å_xyz": "H 0.00 0.00 0.00; O 0.27 0.73 -0.59; O -0.89 -1.40 0.91; O 0.53 0.85 2.10; Ga 0.82 2.09 0.69; O -1.92 -0.67 -1.29; Ga -0.67 -2.18 -0.83; Ga -1.09 1.07 -1.96; Ga -0.96 -0.14 2.51; Ga -2.97 -0.66 0.32; O -2.55 0.40 1.72; Ga 1.57 -0.85 -2.57; O 2.48 -1.68 -1.15; O 0.15 0.23 -3.21; Ga 0.17 -2.71 1.81; O -2.51 1.93 -0.94; O 2.64 2.06 0.18; O 0.25 -2.26 -2.47; O 0.52 -3.34 0.05; O -0.27 3.39 -0.11", "H's_wavenumbers_cm⁻¹": [3504, 1142, 756], "formation_energy_eV": {"r²SCAN": 0.12, "HSE06": 0.33, "DD-PBE0": 0.83, "HISS": 0.66, "HSE06, relaxed": 0.36}, "of_which_the_images'_correction_in_r²SCAN_eV": 0.13}, {"charge": "0", "searched_without": "any start from the hydroxyl beside trapped electrons, which with one electron may be a form too, and the lowest", "starting_structures": "2, of which 1 trapped their charge elsewhere in the film and 1 gave electrons to the conduction band", "no_form": "r²SCAN found none here, and the hybrids weren't tried."}, {"charge": "−1", "searched_as": "H⁻ on metal", "starting_structures": "45, of which 11 went to another place or bonding and 3 gave electrons to the conduction band", "hydrogen_is": "H on metal", "hydrogen": [{"nearest_O_Å": 2.409, "its_metals": "Ga at 1.52 Å (3 O)", "Bader_charge_e": -0.35}], "from_the_chosen_site_Å": 3.03, "film's_change": {"furthest_move": "O by 1.17 Å", "move_over_0.5_Å": "3 O and 2 Ga", "bonds_broken": "4 Ga–O", "bonds_made": "3 Ga–O"}, "atoms_within_3.5_Å_xyz": "H 0.00 0.00 0.00; Ga -1.31 -0.15 -0.75; Ga 0.77 0.91 1.91; O -0.37 -0.50 2.33; O 1.61 -0.90 -1.63; O -0.14 2.34 1.04; O 2.35 0.10 1.35; O -1.12 -1.12 -2.30; O -2.11 1.59 -0.91; O -0.98 -2.66 0.71; Ga -2.00 -1.35 1.79; O -2.91 -0.81 0.21; Ga 2.62 -2.07 -0.67; Ga -1.86 2.87 0.52; O 2.10 -2.56 1.03", "H's_wavenumbers_cm⁻¹": [2103, 756, 598], "highest_filled_Kohn–Sham_level_with_over_8%_on_H,_where_near_or_over_the_valence_edge_eV": {"HSE06": -3.4, "DD-PBE0": -4.58, "HISS": -4.31, "HSE06, relaxed": -3.32}, "formation_energy_eV": {"r²SCAN": 0.92, "HSE06": 0.7, "DD-PBE0": 0.12, "HISS": 0.22, "HSE06, relaxed": 0.67}, "of_which_the_images'_correction_in_r²SCAN_eV": 0.11, "to_add_for_a_free_energy_eV": {"for its H, against 0.05 bar of H₂": {"100 °C": 0.33}}}, {"charge": "−1", "searched_as": "a hydroxyl beside two trapped electrons", "starting_structures": "83, of which 9 gave electrons to the conduction band, 30 went to another place or bonding and 2 trapped their charge elsewhere in the film", "hydrogen_is": "a hydroxyl", "hydrogen": [{"nearest_O_Å": 0.968, "next_O_Å": 2.3, "between_those_O_Å": 2.78, "nearest_O's_metals": "Ga at 1.88 Å (5 O), Ga at 2.08 Å (6 O)", "Bader_charge_e": 0.59}], "trapped_electrons": {"of_the_highest_filled_level": "Ga with 2 O has 30% (and gains 0.97 e), Ga with 4 O has 10% (and gains 0.27 e)", "closest_of_those_metals": "Ga–Ga at 2.49 Å, against 2.98 in the perfect film"}, "from_the_chosen_site_Å": 3.03, "film's_change": {"furthest_move": "Ga by 2.54 Å", "move_over_0.5_Å": "2 Ga and 4 O", "bonds_broken": "5 Ga–O", "bonds_made": "4 Ga–O"}, "atoms_within_3.5_Å_xyz": "H 0.00 0.00 0.00; O -0.55 0.21 -0.77; O 2.10 0.88 -0.31; Ga 0.68 1.68 -1.57; Ga -2.35 0.44 -0.27; O -0.13 1.65 1.92; O -2.11 -0.66 1.46; O 1.15 -1.02 2.23; Ga -0.62 -1.61 2.15; O -0.39 2.98 -0.59; O 1.56 0.37 -2.65; Ga -0.47 -3.16 0.20; Ga 2.97 -0.24 -1.63; O -2.76 1.78 0.98; Ga -1.95 1.26 2.62", "H's_wavenumbers_cm⁻¹": [3708, 1005, 536], "trapped_electrons'_Kohn–Sham_level_eV": {"r²SCAN": -1.72, "HSE06": -2.5, "DD-PBE0": -3.66, "HISS": -3.21, "HSE06, relaxed": -2.49}, "formation_energy_eV": {"r²SCAN": 0.62, "HSE06": 0.44, "DD-PBE0": -0.05, "HISS": 0.26, "HSE06, relaxed": 0.41}, "of_which_the_images'_correction_in_r²SCAN_eV": 0.12, "relaxed_at_+1,_in_r²SCAN_at_the_lower_cutoff": {"over_the_form_given_at_+1_eV": 0.73, "film's_furthest_atom_from_its_first_place_Å": 2.83}}], "level_(+1/−1)_from_the_conduction_edge_eV": {"r²SCAN": 0.25, "HSE06": 0.05, "DD-PBE0": -0.44, "HISS": -0.22, "HSE06, relaxed": 0.03}, "that_level_with_each_form_at_−1_eV": {"searched as H⁻ on metal": {"r²SCAN": 0.4, "HSE06": 0.18, "DD-PBE0": -0.35, "HISS": -0.22, "HSE06, relaxed": 0.16}, "searched as a hydroxyl beside two trapped electrons": {"r²SCAN": 0.25, "HSE06": 0.05, "DD-PBE0": -0.44, "HISS": -0.2, "HSE06, relaxed": 0.03}}, "stable_charge_at_the_conduction_edge,_before_any_hop": {"r²SCAN": "+1", "HSE06": "+1", "DD-PBE0": "−1", "HISS": "−1", "HSE06, relaxed": "+1"}, "those_methods_agree_on_it": false, "notes": ["In the first form at −1, the film doesn't go back once the defect is undone, but in r²SCAN stays 0.37 eV over where it began.", "In the second form at −1, the film doesn't go back once the defect is undone, but in r²SCAN stays 1.40 eV over where it began."], "note_on_the_runs": "A run of rough relaxations has up to four, with the time of all and the steps of the longest.", "run_times": ["rough r²SCAN relaxations of a search, in our DFT code, 34 runs (180 to 181 atoms): 42 to 526 s each on 8 vCPUs (AMD EPYC, Intel Xeon).", "relaxations with a learned potential, and not DFT, 2 runs (181 atoms): 7 s each on one shared H100.", "r²SCAN relaxation and single point, in our DFT code, 6 runs (180 to 181 atoms): 204 to 432 s each on 8 vCPUs (AMD EPYC, Intel Xeon).", "single points in HSE06, DD-PBE0, HISS, with the search for lower states, in our DFT code, 3 runs (180 to 181 atoms): 37 to 51 s each on one H200.", "HSE06 relaxation and single point, in our DFT code, 3 runs (180 to 181 atoms): 20 to 22 s each on one H200.", "r²SCAN force constants by finite differences, in our DFT code, 3 runs (181 atoms): 267 to 1,051 s each on 8 vCPUs (AMD EPYC, Intel Xeon).", "the molecule H₂ in each method, in our DFT code (2 atoms): 47 s on one H200.", "rough r²SCAN relaxations of a search, in our DFT code, 23 runs (180 to 181 atoms): 295 to 2,966 s each on 4 vCPUs (AMD EPYC, Intel Xeon).", "single points in HSE06, DD-PBE0, HISS, with the search for lower states, in our DFT code (181 atoms): 1,230 s on 16 vCPUs (Intel Xeon).", "HSE06 relaxation and single point, in our DFT code (181 atoms): 1,489 s on 16 vCPUs (Intel Xeon).", "single points in r²SCAN, HSE06, DD-PBE0, HISS, with the search for lower states, in our DFT code (180 atoms): 117 s on one H200.", "single points in HSE06, with the search for lower states, in our DFT code (180 atoms): 40 s on one H200."]}